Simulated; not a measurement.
{"formula": "La6NiGe2S14", "space_group": "P3", "property": "surface energy and band edges", "of": {"face": "(1 0 -1 0)", "terminations": ["S, with S at 0.55 Å and La at 1.09 Å beneath it as cut", "S, with S at 0.59 Å and La at 1.12 Å beneath it as cut"]}, "method": {"name": "r²SCAN on a slab, with HSE06 for the band edges that are marked so", "program": "dft", "known_error": "Magnets with a gap are untested, and on ten faces of other crystals ionisation energies were on average 0.8 eV too low in r²SCAN and 0.4 eV off in HSE06, and up to 1.7 and 1.1 too low."}, "notes": ["The slab was started in the crystal's magnetic order, and no other was tried at the face.", "The band edges are the crystal's own, and leave out the face's states in the gap, which either side may hold.", "The moments are sizes, for each element's outermost atoms, however deep those lie. Each is within a sphere whose radius is about 0.4 of its atom's shortest bond, so a change in that bond at the face changes the value by that alone.", "The cut breaks 13.2 La–S (2.94 to 3.10 Å) bonds per nm², for the two new faces together.", "The slab's two sides differ, so its energy and stress are their means, and any pair of numbers is in the order of the terminations.", "The slab's atoms weren't shaken in DFT, so any distortion that orders the orbitals at the face may have been missed. In our tests with a U on six faces whose ions have a choice of orbitals, shaking lowered two surface energies, by 12 and 23%.", "The slab is bare and stoichiometric. A learned potential (PET-OMat) chose its cut and starting positions, from which r²SCAN relaxed it, with its middle held. A reconstruction may have been missed.", "The remaining notes are on the crystal's structure and ground state.", "r²SCAN can choose the wrong magnetic order, or give one to a crystal that really has none."], "caution": "The crystal's structure or ground state is in some doubt; see the notes after the results.", "values": {"mean_surface_energy_J_per_m2": 0.63, "ionisation_energy_eV": [5.9, 5.81], "electron_affinity_eV": [4.23, 4.14], "ionisation_energy_hse06_eV": [6.35, 6.27], "electron_affinity_hse06_eV": [3.57, 3.49], "filled_surface_states_above_valence_top_eV": 0.25, "empty_surface_states_below_conduction_bottom_eV": 0.38, "mean_tensile_surface_stress_averaged_over_directions_N_per_m": 1.2, "outer_atoms_move_out_from_slab_middle_A": [{"S": -0.05}, {"S": -0.11}], "moment_within_spheres_of_topmost_atoms_μB": [{"Ni": 1.4}, {"Ni": 1.43}], "their_moment_within_spheres_in_the_crystal_μB": [{"Ni": 1.45}, {"Ni": 1.45}]}, "structure": {"cell": {"a": 10.337, "c": 5.851}, "sites": [["La", "3d", 0.1253, 0.3553, 0], ["La", "3d", 0.3545, 0.2277, 0.5008], ["Ni", "1a", 0, 0, 0.2329], ["Ge", "1b", "1/3", "2/3", 0.5802], ["Ge", "1c", "2/3", "1/3", 0.0862], ["S", "1b", "1/3", "2/3", 0.2082], ["S", "1c", "2/3", "1/3", 0.7137], ["S", "3d", 0.0857, 0.2374, 0.4669], ["S", "3d", 0.1074, 0.5869, 0.7278], ["S", "3d", 0.2378, 0.155, 0.0029], ["S", "3d", 0.5226, 0.1071, 0.2328]], "relaxed_in": "r²SCAN", "starting_structure": "a guess, made by putting other elements into another crystal's structure, and relaxing or resizing it with learned potentials", "slab": {"atoms": 69, "thickness_A": 26.9, "surface_cell": {"a": 5.85, "b": 10.34, "gamma": 90.0}}}, "ground_state": {"method": "r²SCAN", "program": "dft", "energy_above_hull_meV_per_atom": 0, "magnetic_order": "ferromagnetic", "kind_of_order_is_decided_in_this_method": false}, "notes_on_the_results": {"notes": ["The remaining notes are on the crystal's structure and ground state.", "The magnetic order is undecided, since the lowest states are too close to rank with confidence.", "The gap depends on the order: in r²SCAN and on the same k-points, another state, with opposed spins and no net moment, has a gap that is 0.11 eV wider.", "Without a U, the gap in r²SCAN of a compound with moments on an open d shell can be several times too narrow."]}, "run_times": {"this_property": ["The learned potential PET-OMat, first guess at the structure, which DFT may not use (23 atoms): 9 s on 4 vCPUs (Intel Xeon).", "The learned potential PET-OMat, screening and relaxations of candidate slabs, 5 runs: from 83 s (at most 96 atoms, 1 face) to 4.6 min (at most 96 atoms, 12 faces) on 16 vCPUs, summing to 12 min.", "r²SCAN single point, 21 runs (spin-polarised): from 38 s (46 atoms, 4 k-points, cell with vacuum) to 12 min (46 atoms, 240 k-points) on 16 vCPUs (Intel Xeon), summing to 81 min.", "r²SCAN single point, 4 runs (23 atoms, spin-polarised): from 44 s to 90 s (both of those: 20 k-points) on 4 vCPUs (Intel Xeon), summing to 5.0 min.", "r²SCAN single point, 4 runs (30 k-points, spin-polarised, cell with vacuum): from 14 min (115 atoms) to 33 min (138 atoms) on 32 vCPUs (Intel Xeon), summing to 82 min.", "r²SCAN relaxation in a fixed cell, 5 runs (spin-polarised, cell with vacuum): from 74 s (46 atoms, 6 k-points, 5 steps) to 7.1 min (69 atoms, 16 k-points, 9 steps) on 16 vCPUs (Intel Xeon), summing to 17 min.", "r²SCAN single point with band energies (69 atoms, 8 k-points, bands at 22 k-points, spin-polarised, cell with vacuum): 10 min on 16 vCPUs (Intel Xeon).", "r²SCAN single point with band energies (23 atoms, 16 k-points, bands at 1 k-point, spin-polarised): 26 s on 4 vCPUs (Intel Xeon).", "HSE06 single point (23 atoms, 16 k-points, spin-polarised): 57 s on 16 vCPUs (AMD EPYC).", "HSE06 single point, 2 runs (46 atoms, spin-polarised, cell with vacuum): 4.9 min (6 k-points) and 7.3 min (4 k-points) on 16 vCPUs (Intel Xeon).", "Together these used 80 vCPU-hours.", "These runs were for 8 cuts of its faces together."]}}